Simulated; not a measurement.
{"formula": "La3Mg7Al4", "space_group": "C2/m", "property": "relaxed structure and formation energy", "method": {"name": "r²SCAN", "program": "dft", "known_error": "On alloys and other crystals with few anions or none in our tests, it missed measured formation enthalpies by 0.05 eV per atom and volumes by 1.5% on average. Its competing phases and elements may have used any of our builds. Put on one zero, their energies agreed within 0.13 meV per atom in nine of ten, but about one magnetic run in fifty ended in another state."}, "notes": ["A learned potential took the relaxation's first steps, and DFT finished it. No distortion of lower symmetry was looked for, except any that an order of spins or orbitals brings, so the crystal may be unstable against one.", "The hull is built from a list of measured and predicted phases of these elements, in the same method. Most of those were relaxed by a learned potential and then loosely by DFT, which in a few left the potential's cell as it was.", "The states at the Fermi level are averaged over about 0.1 eV.", "A label such as La1 counts that element's sites, in the structure's order.", "The formation energy is relative to double hcp La, hcp Mg and fcc Al.", "Our list of phases has no other structure of this formula, so none was compared."], "values": {"formation_energy_eV_per_atom": -0.246, "energy_above_hull_meV_per_atom": 44, "cohesive_energy_eV_per_atom": 2.97, "band_gap_eV": 0.0, "states_at_fermi_level_per_eV_per_atom": 0.37, "unenhanced_sommerfeld_coefficient_mJ_per_K2_per_mol_of_atoms": 0.87, "density_g_per_cm3": 3.31, "volume_Å3_per_atom": 24.89, "magnetic_order": "none", "dimensions_of_bonding": 3, "is_polar": false, "nearest_neighbours_Å": {"Mg–Al": 2.8, "La–Mg": 3.33, "La–Al": 3.36}, "neighbours": {"La1": "6 Al (4 at 3.43 and 2 at 3.45 Å) and 10 Mg (2 at 3.62, 4 at 3.72 and 4 at 3.93 Å)", "La2": "10 Mg at 3.33 to 3.72 Å and 5 Al (2 at 3.36, 2 at 3.38 and 1 at 3.77 Å)", "Mg1": "2 Al at 2.90 Å, 6 Mg (4 at 3.14 and 2 at 3.28 Å) and 4 La at 3.72 Å [cuboctahedron]", "Mg2": "3 Al (2 at 2.85 and 1 at 2.95 Å), 5 Mg (2 at 3.23, 1 at 3.28 and 2 at 3.51 Å) and 4 La (1 at 3.47, 2 at 3.51 and 1 at 3.62 Å)", "Mg3": "4 Al (3 at 2.80 and 1 at 2.93 Å), 1 Mg at 2.93 Å and 5 La (2 at 3.33, 1 at 3.55 and 2 at 3.72 Å)", "Mg4": "3 Al (1 at 2.83 and 2 at 3.02 Å), 5 Mg (1 at 2.93, 2 at 3.14 and 2 at 3.23 Å) and 4 La (1 at 3.52, 1 at 3.58 and 2 at 3.93 Å)", "Al1": "6 Mg at 2.80 to 3.02 Å and 4 La (2 at 3.36, 1 at 3.45 and 1 at 3.77 Å)", "Al2": "5 Mg at 2.80 to 2.95 Å and 4 La (2 at 3.38 and 2 at 3.43 Å)"}, "lowest_mixture_of_other_formulas": [{"formula": "La2Mg17", "space_group": "P6_3/mmc", "share_of_atoms": 0.493, "formation_energy_eV_per_atom": -0.093, "structure_is_from": "the Materials Project"}, {"formula": "LaAl2", "space_group": "Fd-3m", "share_of_atoms": 0.429, "formation_energy_eV_per_atom": -0.541, "structure_is_from": "the Materials Project"}, {"formula": "LaMg3", "space_group": "Fm-3m", "share_of_atoms": 0.078, "formation_energy_eV_per_atom": -0.152, "structure_is_from": "the Materials Project"}], "energy_above_that_mixture_meV_per_atom": 44}, "structure": {"cell": {"a": 17.457, "b": 4.724, "c": 10.418, "beta": 125.8}, "sites": [["La", "2a", 0, 0, 0], ["La", "4i", 0.2971, 0, 0.2878], ["Mg", "2c", 0, 0, 0.5], ["Mg", "4i", 0.1591, 0, 0.4276], ["Mg", "4i", 0.3298, 0, 0.9825], ["Mg", "4i", 0.4955, 0, 0.6946], ["Al", "4i", 0.1273, 0, 0.843], ["Al", "4i", 0.3479, 0, 0.7326]], "relaxed_in": "r²SCAN", "before_relaxation": {"source": "a calculated one from the Alexandria database", "space_group": "C2/m", "cell": {"a": 17.419, "b": 4.737, "c": 10.441, "beta": 125.94}, "sites": [["La", "2a", 0, 0, 0], ["La", "4i", 0.2965, 0, 0.2843], ["Mg", "2c", 0, 0, 0.5], ["Mg", "4i", 0.1595, 0, 0.4283], ["Mg", "4i", 0.3311, 0, 0.9839], ["Mg", "4i", 0.4944, 0, 0.6917], ["Al", "4i", 0.1274, 0, 0.8426], ["Al", "4i", 0.3478, 0, 0.7342]]}}, "notes_on_the_results": {"notes": ["The relaxed crystal is itself among the listed phases, one from Alexandria.", "No lower state came from starting with parallel or opposed spins."]}, "run_times": {"relaxation_and_ground_state": ["The learned potential PET-MAD, first guess at the structure, which DFT may not use (14 atoms): 10 s on 4 vCPUs (Intel Xeon).", "r²SCAN single point, 2 runs (14 atoms): 19 s (96 k-points, light settings) and 27 s (36 k-points, spin-polarised) on 4 vCPUs (AMD EPYC).", "r²SCAN single point, 9 runs: from 9 s (14 atoms, 96 k-points, spin-polarised, light settings) to 21 s (14 atoms, 288 k-points) on 16 vCPUs (AMD EPYC), summing to 2.3 min.", "r²SCAN relaxation (14 atoms, 135 k-points, 5 steps): 15 s on 16 vCPUs (AMD EPYC).", "r²SCAN single point with band energies (14 atoms, 135 k-points, bands at 218 k-points): 25 s on 16 vCPUs (AMD EPYC).", "Together these used 52 vCPU-minutes."]}}